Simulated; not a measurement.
{"formula": "Nb5Mn3", "space_group": "P4/mmm", "property": "surface energy and work function", "of": {"face": "(1 1 0)", "termination": "Nb5Mn3, with Nb5Mn3 at 2.18 Å beneath it as cut"}, "method": {"name": "r²SCAN on a slab", "program": "dft", "known_error": "In our r²SCAN tests, work functions were 0.2 eV too low on average and up to 0.7 (37 faces of 16 crystals), and five elements' mean surface energies within 21% of measurement; compounds' are untested."}, "notes": ["The slab has no spin, so any moment that Mn would take up at the face is left out.", "The surface stress is rough: in our test on one face of a metal, it went from 0.8 to 1.9 N/m with the mesh and the thickness.", "The cut breaks 25.1 Nb–Nb (2.87 to 3.09 Å), 21.5 Nb–Mn (2.65 to 2.66 Å) and 10.7 Mn–Mn (3.09 Å) bonds per nm², for the two new faces together.", "The slab is bare and stoichiometric. A learned potential (PET-OMat) chose its cut and starting positions, from which r²SCAN relaxed it. A reconstruction may have been missed, and no other thickness was tried."], "structure": {"cell": {"a": 3.088, "c": 12.794}, "sites": [["Nb", "1a", 0, 0, 0], ["Nb", "2g", 0, 0, 0.2367], ["Nb", "2h", 0.5, 0.5, 0.3819], ["Mn", "1b", 0, 0, 0.5], ["Mn", "2h", 0.5, 0.5, 0.1194]], "relaxed_in": "r²SCAN", "starting_structure": "a calculated one from the Alexandria database", "slab": {"atoms": 40, "thickness_A": 10.9, "surface_cell": {"a": 4.37, "b": 12.79, "gamma": 90.0}}}, "values": {"surface_energy_J_per_m2": 2.65, "work_function_eV": 4.32, "tensile_surface_stress_averaged_over_directions_N_per_m": 3.8, "outer_atoms_move_out_from_slab_middle_A": {"Nb": -0.01, "Mn": -0.23}}, "ground_state": {"method": "r²SCAN", "program": "dft", "energy_above_hull_meV_per_atom": 77, "magnetic_order": "none"}, "run_times": {"this_property": ["The learned potential PET-OMat, first guess at the structure, which DFT may not use (8 atoms): 13 s on 4 vCPUs (AMD EPYC).", "The learned potential PET-OMat, screening and relaxations of candidate slabs, 3 runs (at most 112 atoms): from 26 s (1 face) to 2.8 min (15 faces) on 16 vCPUs, summing to 3.7 min.", "r²SCAN relaxation in a fixed cell, 3 runs (cell with vacuum): from 32 s (40 atoms, 27 k-points, 5 steps) to 1.8 min (32 atoms, 36 k-points, 5 steps) on 16 vCPUs (Intel Xeon), summing to 3.9 min.", "r²SCAN relaxation in a fixed cell (8 atoms, 144 k-points, cell with vacuum, 4 steps): 28 s on 4 vCPUs (Intel Xeon).", "r²SCAN single point, 3 runs (cell with vacuum): from 48 s (40 atoms, 65 k-points) to 92 s (32 atoms, 90 k-points) on 16 vCPUs (Intel Xeon), summing to 3.4 min.", "r²SCAN single point, 4 runs (8 atoms): from 37 s (324 k-points, cell with vacuum) to 97 s (1,950 k-points) on 4 vCPUs (Intel Xeon), summing to 3.9 min.", "Together these used 3.2 vCPU-hours.", "These runs were for 4 cuts of its faces together."]}}